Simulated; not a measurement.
{"material": "amorphous Zn₇₉Ga₁₃In₈ oxide", "nominal_atomic_percent": {"Ga": 6.18, "In": 3.8, "O": 52.49, "Zn": 37.53}, "how_its_cells_were_made": "The learned potential PET-MAD-S 1.6 cooled 6 melts of about 100 atoms (starting temperature 2200 to 2700 K) at 49 to 59 K/ps, with its pressure corrected to DFT's, to 45% of their starting temperature, and then to 300 K in a few ps. VASP, in r²SCAN+rVV10 without spin, then relaxed each glass's atoms and volume at 0 K. Springs kept the hot anions from pairing. So fast a quench leaves more disorder than a real glass has, and the composition may really crystallise or unmix.", "cell": "Number 6 of 6. One cell's values scatter about the glass's.", "atoms_in_the_cell": {"Ga": 6, "In": 4, "O": 53, "Zn": 38}, "structure": {"method": "A learned potential's quench, last relaxed in r²SCAN+rVV10 by our DFT code.", "cubic_cell_side_angstrom": 10.716, "positions_angstrom": {"Ga": [[4.91, 0.42, 0.43], [9.04, 1.65, 8.15], [0.43, 10.48, 3.9], [9.25, 4.19, 7.29], [3.53, 2.98, 4.29], [6.53, 5.17, 8.82]], "In": [[8.93, 9.78, 6.62], [9.75, 5.38, 3.81], [3.41, 7.21, 8.12], [7.68, 2.66, 0.04]], "O": [[2.53, 2.07, 5.46], [10.66, 5.31, 7.05], [5.76, 6.29, 5.41], [4.97, 7.14, 1.75], [10.26, 0.34, 5.37], [9.06, 6.71, 2.26], [6.23, 4.61, 2.69], [8.98, 1.29, 1.12], [10.07, 9.22, 3.09], [7.64, 1.09, 9.39], [5.8, 9.74, 10.32], [6.08, 1.68, 1.22], [0.57, 1.06, 2.58], [7.88, 1.1, 6.71], [3.33, 4.72, 3.75], [1.76, 7.94, 1.22], [10.39, 8.39, 7.15], [0.99, 6.05, 3.36], [7.48, 1.54, 3.93], [2.97, 5.72, 6.56], [8.83, 6.8, 4.93], [4.62, 10.62, 4.79], [5.11, 1.23, 7.56], [9.05, 3.39, 9.07], [3.77, 10.07, 1.5], [10.17, 2.57, 6.89], [7.49, 9.2, 8.22], [2.06, 0.29, 7.44], [5.18, 3.2, 5.16], [3.61, 7.47, 4.06], [8.86, 4.03, 1.18], [2.32, 5.8, 9.26], [2.4, 3.12, 8.54], [2.15, 8.59, 9.21], [3.86, 1.62, 10.23], [6.42, 4.42, 10.5], [5.25, 6.59, 9.09], [9.82, 9.17, 0.09], [7.87, 3.85, 5.94], [1.34, 0.57, 0.03], [7.39, 9.13, 5.34], [7.25, 7.16, 0.23], [8.0, 5.79, 7.89], [5.54, 3.98, 7.81], [9.88, 3.38, 3.94], [10.23, 6.29, 9.94], [3.52, 2.14, 2.61], [4.31, 8.62, 6.91], [7.05, 9.55, 2.7], [3.69, 4.58, 0.91], [9.99, 0.09, 8.35], [1.05, 3.69, 0.91], [2.11, 9.82, 4.08]], "Zn": [[4.7, 4.85, 6.22], [6.26, 8.54, 1.31], [7.55, 5.83, 5.9], [4.39, 2.68, 8.68], [6.83, 3.35, 4.01], [2.12, 4.85, 2.19], [7.58, 0.59, 2.19], [2.35, 6.15, 4.78], [8.66, 10.09, 9.68], [6.26, 0.01, 8.42], [8.38, 8.29, 3.66], [9.16, 7.44, 0.44], [5.01, 6.05, 3.5], [6.52, 8.06, 9.36], [0.94, 1.51, 6.35], [1.64, 4.67, 7.63], [3.69, 0.71, 6.37], [1.24, 7.1, 10.23], [10.43, 10.66, 1.1], [3.38, 8.15, 2.29], [0.88, 9.58, 8.06], [10.17, 4.44, 10.52], [5.93, 8.14, 6.02], [2.13, 1.23, 9.13], [6.41, 2.44, 6.61], [7.53, 5.49, 1.43], [0.34, 7.71, 2.52], [3.46, 0.26, 3.25], [4.91, 5.93, 0.27], [6.5, 10.65, 4.5], [9.87, 6.82, 8.02], [2.49, 4.09, 10.21], [4.98, 3.29, 1.63], [9.06, 2.02, 5.16], [2.28, 9.6, 0.19], [3.41, 8.99, 5.23], [1.95, 1.87, 1.38], [9.97, 2.62, 2.21]]}}, "density": {"method": "The volume that VASP's r²SCAN+rVV10 gave after the learned potential's quench.", "known_error": "It was 4% from the measured density (root mean square) in 45 oxide glasses and dense films.", "g_per_cm3": 5.68}, "thermal_conductivity": {"method": "Calculated by the harmonic theory of Allen and Feldman, in r²SCAN+rVV10 without spin, by our plane-wave PAW DFT code. That relaxed the cell's atoms again at its volume, to 0.003 eV/Å, and found its force constants by perturbation theory, at 500 eV and Γ. They were interpolated to 4×4×4 wavevectors, with the long-ranged forces of the Born charges. A mode's diffusivity sums its couplings to the others by the heat flux, and we gave that sum's delta function a Gaussian's standard deviation of 0.91 meV, which is four spacings of the lower half of the modes. The modes have Bose–Einstein statistics, and the structure is frozen at every temperature. Anharmonicity, the long free paths of sound waves, any electrons' heat and a film's interfaces are left out.", "known_error": "It usually reads low, and it failed its check on films. For about 55 bulk oxide glasses at room temperature, it gave a median 0.8 of the measured value, and 0.65 to 1.1 for eight in ten. About a quarter of those were measured as diffusivities, which we multiplied by our own heat capacities. For 19 oxide and nitride films the median was 0.8 too, but that range was 0.5 to 1.6, and it predicted the changes between one laboratory's films no better than assuming none. In–Zn and In–Ga–Zn oxides read 0.45 to 0.75, and no oxide of Hf or Zr could be checked. Other temperatures are nearly unchecked, and the cold values can be much lower still, as Si₃N₄'s was at 100 K.", "at_300_k_w_per_m_k": 0.806, "along_x_y_and_z_at_300_k_w_per_m_k": [0.768, 0.861, 0.789], "by_temperature_w_per_m_k": {"100 K": 0.49, "150 K": 0.623, "200 K": 0.71, "250 K": 0.767, "300 K": 0.806, "400 K": 0.852, "500 K": 0.877, "600 K": 0.891}}, "dielectric_response": {"method": "Perturbation theory in r²SCAN+rVV10 by our DFT code, on a shifted 2×2×2 mesh, with the ions' part from the harmonic modes at Γ. One soft mode can dominate that part in a cell.", "known_error": "These weren't themselves checked against measurements. In 356 oxide cells both constants were a median 2% above those of a method in VASP, whose static constant erred by about 25% against measured oxides. That one was 1.6 to 1.8 times too high for five of nine films with much La or Zr, and only 0.4 to 0.6 of the four highest measured constants, those of Nb₂O₅, SrTa₂O₆, LaLuO₃ and a bismuth borate.", "electronic_dielectric_constant": 4.23, "static_dielectric_constant": 14.6, "mean_born_charges_e": {"Ga": 2.83, "In": 3.15, "O": -2.07, "Zn": 2.1}}, "run_times": ["r²SCAN+rVV10 relaxation, perturbation theory with a field and Allen–Feldman sums in our DFT code (101 atoms): 699 s on 16 vCPUs (AMD EPYC)."]}